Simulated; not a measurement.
{"film": "amorphous In–Zn oxide (In:Zn = 5:1)", "defect": "one H in an oxygen vacancy", "method": "Plane-wave PAW DFT in VASP 6.6.1, with the potentials In_d, Ga_d_GW, Zn, O and H, at 450 eV, in a periodic amorphous cell of about 72 metal atoms, made self-consistent at the one k-point (¼, ¼, ¼). Each run begins with a rough one in PBEsol, which in a charged cell gives a BRMIX warning, as it starts from neutral atoms. Every run is a single point at a structure that r²SCAN relaxed in our DFT code, in a cell that a learned potential had quenched. A defect's structure is a minimum from a search about one site. It needn't be the lowest there, nor its charge the stable one. The cell has one defect for about 100 O, and a uniform background cancels any charge. Its O are matched to the perfect film's by the least movement, which also names any vacant site, and a distance from the defect is from the nearest of that site and its H. r²SCAN and LAK are meta-GGAs, and HSE06 is a screened hybrid. A shift is a core electron's binding energy, as XPS sees it, less its element's mean in the perfect cell. An initial-state shift has no hole, and is that of the depth of r²SCAN's 1s level, for the metals too. A shift with the hole comes from the cost in total energy of taking an electron from one atom's O 1s, In 3d, Ga 2p or Zn 2p shell and out of the cell, while the valence electrons relax, without spin, and the atoms and the other core electrons are held. That cost less the 1s level's depth is set against its mean over eight O, or two atoms of that metal, drawn at random from the perfect cell, and the difference is added to the initial-state shift. A defect's cell is aligned with the perfect one on the levels of the half of the atoms that lie furthest from the defect. The atoms described are any hydroxyl's O, the nearest metal to any H on metal and, where electrons are trapped, the nearby metal or pair of metals whose spheres gain most s electrons in r²SCAN. Beside an H, those must also match the metals that hold the electrons in our DFT code. If that leaves no O or no metal, the most changed one is added, which is that within 4 Å whose 1s level the defect moves most, up or down. In, Ga and Zn count as bonded to O within 2.65, 2.35 and 2.5 Å, and to H within 2.45, 2.2 and 2.25, and H to O within 1.3.", "film's_making": "The film is modelled by 7 cubic, periodic and stoichiometric cells of 174 atoms, with no surface and no hydrogen of their own. A learned potential cooled each from a melt, at 30 K/ps from 1,900 to 700 K, at no pressure. Most compositions were cooled more slowly, but those like this one then tend to crystallise. 1 more of this film's cells was dropped for beginning to crystallise. r²SCAN relaxed the cells to zero pressure, though a cube keeps a shear stress of about 1 GPa, and aged them: it put a vacancy (neutral, and +2) or a proton at each O, or a hydride beside each metal atom, relaxed, undid that and relaxed again, and kept any form that was over 0.04 eV lower with no O–O or metal–metal bond. A wider search can still find lower ones. A sputtered or ALD film isn't made so, and its structure may differ.", "known_errors": "An initial-state shift can have the wrong sign beside a defect: in our first 450 or so defects, r²SCAN's hole added 0.4 to 1.0 eV at a hydroxyl, and took 0.3 to 1.0 eV from a metal with trapped electrons, 0.2 ± 0.1 from a hydride's metal and 0.1 ± 0.2 from an O beside a vacancy. Beside a charged defect that was alone, with no free carriers, the shifts would be roughly 0.2 eV higher for each positive charge and lower for each negative one, which can be 100% of them, and that isn't added. The few drawn atoms leave the zero of the shifts with a hole unsure by about 0.04 eV, or 8% of a shift of 0.5 eV. In five defects' cells, a cutoff of 600 eV or four k-points moved r²SCAN's shifts by at most 0.01 eV, or 2% of their mean size. Between gases, such shifts were within about 5% of those of PySCF with all electrons, though each metal had only two or three gases. No larger cell was tried, and no second code has repeated a film.", "lab_check": "Against hydroxyls' measured O 1s shifts in eight crystalline hydroxides and oxyhydroxides, r²SCAN's were 14% (0.16 eV) off on average, mostly too small, which passes our bar of 25%. LAK's and HSE06's were 12% off. In amorphous InGaZnO₄, ZnGa₂O₄ and ZnAl₂O₄, seven separations of O 1s from a metal's line, less the same in that metal's own oxide, were 92% (0.23 eV) off in r²SCAN, which misses that bar, though the sources themselves scatter by 0.1 to 0.3 eV. The shifts of metal–metal bonds in GaSe and InSe had the right sign and were 33% too small, but are too few for a test. No shift at a vacancy or a hydride was checked.", "series": "XPS shifts: single H atoms in oxygen vacancies in amorphous In–Zn oxide (In:Zn = 5:1)", "cell": {"name": "cell 7, site 101, from a later search", "atoms_with_no_defect": "In60 Zn12 O102", "side_Å": 13.26, "film's_density_g/cm³": 6.63}, "charge": "−1", "hydrogen_is": "H on metal", "metals_about_the_vacant_site_in_the_perfect_film": "In3", "atoms_within_4_Å_of_the_defect_or_described_below,_by_their_numbers_in_this_cell,_xyz_in_Å": "the vacant site: -1.96 0.58 0.29; H 173: 0.00 0.00 0.00; In 37: -3.08 -0.29 -0.69; In 32: -0.45 -0.22 1.68; In 22: -2.19 2.34 0.01; In 21: 0.02 -2.22 -0.83; O 153: 0.68 -1.00 -2.28; O 86: 0.24 -2.42 1.18; O 98: 2.73 -0.85 0.08; O 134: 0.14 1.72 2.36; O 115: -1.83 -0.97 2.95; O 100: -3.81 -1.95 0.67; O 123: -1.61 2.65 -2.14; O 95: -2.04 -2.19 -1.44; O 92: -4.37 2.75 -0.31; O 91: -2.16 3.50 1.85; In 30: 2.61 -0.32 -2.02; O 93: -0.27 3.52 -0.06; Zn 71: 0.20 2.10 -2.72; O 84: -3.58 0.18 -2.74; O 160: -5.30 0.17 -0.59; In 31: 2.15 -2.00 1.91; O 165: 0.97 -0.78 3.30; In 23: 1.49 3.11 1.09; O 156: 2.96 2.19 -0.13; O 157: 2.01 1.63 -2.68; In 50: -3.76 -1.61 2.96", "about_this_form": ["This form is a minimum in r²SCAN, but not in HSE06. Relaxing it in HSE06 in our DFT code led to another structure, with a move of 0.6 Å and a formation energy about 0.1 eV lower. All values here, HSE06's included, are at r²SCAN's structure.", "The perfect film here is a lower form of the cell, to which the search for this defect led, though the drawn atoms are the first form's.", "Its H is bonded as at charge +1, and metals nearby trap the two further electrons. Except in Ga-rich films with no In, such forms nearly always lie over their site's form at +1 in HSE06, even with the Fermi level at the conduction edge."], "atoms": [{"line": "O 1s of atom 98", "is": "the most changed O within 4 Å", "neighbours_(and_how_many_O_each_metal_has)": "In at 2.17 Å (6 O), In at 2.17 Å (6 O), In at 2.24 Å (6 O), In at 2.30 Å (5 O)", "from_the_defect_Å": 2.86, "in_the_perfect_film": "In at 2.09 Å (6 O), In at 2.12 Å (6 O), In at 2.16 Å (5 O), In at 2.58 Å (7 O)", "moved_from_there_Å": 0.14, "initial-state_shift_in_r²SCAN_eV": -0.1, "of_which_the_change_from_the_perfect_film_eV": 0.43, "shift_with_the_hole_eV": {"r²SCAN": -0.19, "LAK": -0.17, "HSE06": -0.18}}, {"line": "In 3d of atom 32", "is": "the nearest metal to an H on metal", "neighbours": "O at 2.02, 2.14, 2.23 and 2.36 Å; H at 1.75 Å; nearest metal In at 3.16 Å", "from_the_defect_Å": 1.75, "in_the_perfect_film": "O at 2.04, 2.05, 2.08, 2.09 and 2.29 Å; nearest metal In at 3.22 Å", "moved_from_there_Å": 0.36, "initial-state_shift_in_r²SCAN_eV": 0.33, "of_which_the_change_from_the_perfect_film_eV": 0.7, "shift_with_the_hole_eV": {"r²SCAN": 0.07, "LAK": 0.03, "HSE06": 0.06}}, {"line": "In 3d of atom 37", "is": "a metal with a share of the trapped electrons", "neighbours": "O at 2.16, 2.26, 2.28 and 2.29 Å; nearest metal In at 2.86 Å", "from_the_defect_Å": 1.73, "in_the_perfect_film": "O at 2.04, 2.11, 2.16, 2.17 and 2.22 Å; nearest metal Zn at 3.10 Å", "moved_from_there_Å": 0.32, "s_electrons_gained_in_r²SCAN": 0.13, "initial-state_shift_in_r²SCAN_eV": 0.66, "of_which_the_change_from_the_perfect_film_eV": 0.28, "shift_with_the_hole_eV": {"r²SCAN": 0.09, "LAK": 0.09, "HSE06": 0.08}}, {"line": "In 3d of atom 22", "is": "a metal with a share of the trapped electrons", "neighbours": "O at 2.17, 2.24, 2.25 and 2.26 Å; nearest metal In at 2.86 Å", "from_the_defect_Å": 1.8, "in_the_perfect_film": "O at 2.07, 2.13, 2.14, 2.20 and 2.23 Å; nearest metal Zn at 3.08 Å", "moved_from_there_Å": 0.3, "s_electrons_gained_in_r²SCAN": 0.09, "initial-state_shift_in_r²SCAN_eV": 0.61, "of_which_the_change_from_the_perfect_film_eV": 0.32, "shift_with_the_hole_eV": {"r²SCAN": 0.04, "LAK": 0.02, "HSE06": 0.03}}], "other_atoms_within_4_Å": {"columns": "the atom (and its neighbours), its distance from the defect in Å, its initial-state shift in r²SCAN, and the change in that from the perfect film, in eV", "rows": ["In 21 (4 O and 1 H, was 5 O) 2.37 0.39 0.13", "O 153 (In2Zn, was In2Zn2) 2.58 -0.15 -0.25", "O 86 (In3) 2.71 -0.19 0.24", "O 134 (In4) 2.93 -0.19 -0.10", "O 115 (In3) 3.08 -0.22 0.27", "O 100 (In3Zn) 3.15 0.42 -0.03", "O 123 (In3Zn) 3.21 -0.05 -0.31", "O 95 (In3Zn) 3.27 0.70 -0.06", "O 92 (In4) 3.30 -0.10 -0.16", "O 91 (In3Zn) 3.31 -0.06 -0.12", "In 30 (6 O) 3.32 -0.23 0.07", "O 93 (In3Zn) 3.41 -0.26 -0.30", "Zn 71 (4 O) 3.44 0.20 0.11", "O 84 (In4) 3.47 0.09 -0.16", "O 160 (In4) 3.49 0.10 -0.16", "In 31 (6 O, was 7 O) 3.50 -0.14 -0.09", "O 165 (In4) 3.52 0.31 0.41", "In 23 (6 O) 3.62 -0.14 -0.01", "O 156 (In3) 3.69 -0.74 0.05", "O 157 (In3Zn) 3.72 -0.32 0.20", "In 50 (5 O) 3.89 -0.19 0.07"]}, "initial-state_shifts_in_r²SCAN_of_the_cell's_101_O": {"mean_change_from_the_perfect_film_of_the_16_within_4_Å_eV": 0.0, "greatest_eV": {"here": 0.7, "at_the_same_sites_in_the_perfect_film": 0.8}, "number_over_+0.8_eV": {"here": 0, "at_the_same_sites_in_the_perfect_film": 0}}, "rough_addition_to_the_shifts_beside_the_defect_if_it_were_alone,_with_no_background_or_free_carriers,_as_a_point_charge_in_the_film's_calculated_static_permittivity_eV": -0.17, "mean_seconds_for_one_hole_on_16_vCPUs,_with_the_last_two_starting_from_r²SCAN's_orbitals": {"the start in PBEsol": 226, "r²SCAN": 348, "LAK": 463, "HSE06": 2195}, "run_times": ["r²SCAN ground state, with core levels and field gradients, in VASP, 2 runs (174 atoms): 417 to 430 s each on 16 vCPUs (Intel Xeon).", "single points with a core hole in r²SCAN, then LAK, then HSE06, in VASP, 4 runs (174 atoms): 2,807 to 3,588 s each on 16 vCPUs (AMD EPYC, Intel Xeon).", "LAK ground state, with core levels and field gradients, in VASP (174 atoms): 1,573 s on 16 vCPUs (Intel Xeon).", "HSE06 ground state, with core levels and field gradients, in VASP (174 atoms): 2,330 s on 16 vCPUs (AMD EPYC)."]}